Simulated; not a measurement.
{"pair": "P–Cl", "atomic_numbers": [15, 17], "series": ["Short-range repulsion between P and another atom", "Short-range repulsion between Cl and another atom"], "about": "The energy of two neutral atoms as they're pushed together, over that of the separate atoms in the same method. It sets how an ion scatters and slows in plasma etching, sputtering and implantation. Each value is that of the lowest electronic state found with the nuclei at rest. A real collision can be too fast to stay in that state, and can eject electrons, and in a solid the neighbours change the last few eV.", "method": "All-electron calculations in PySCF, spin-unrestricted, with scalar relativity (spin-free X2C), Gaussian nuclei, density fitting and no spin–orbit coupling. The basis is Dyall's uncontracted all-electron triple-zeta one, to which we added even-tempered diffuse functions, and d and f functions in its gaps. It has no counterpoise correction. Of the functionals, r²SCAN is the main one, and only ωB97M-V has a term for dispersion.", "search": "At each distance r²SCAN searched the spins and the numbers of filled σ, π, δ and φ orbitals, in the like double-zeta basis, with real orbitals and the symmetry C2v. It moved one electron at a time, tried the neighbouring distances' configurations and orbitals, and tried opposite spins on the two atoms. The other methods ranked up to twelve of its configurations within 2 eV of its lowest, in that basis. Its own lowest few and each of theirs were then run in the triple-zeta basis, where each method gives its lowest. They all start from r²SCAN's orbitals, so they can miss a state that it puts higher or lacks, as where Hartree–Fock would part the two spins further, or slide into another of the same symmetry. No solution's stability was tested, so one may be a saddle point, and too high. For each free atom, up to eight within 2 eV were run in every method. A d-block atom was also run from every high-spin filling of its s and d orbitals, and of their hybrids. Under about 100 eV, Hartree–Fock then made a like search of its own for the pair, and gives the lower of its two results. MP2 and CCSD(T) weren't run on that search's states.", "correlated_methods": "CCSD(T) is unrestricted MP2 in the triple-zeta basis, plus the difference between CCSD(T) and MP2 in the double-zeta one, without its highest empty orbitals. For the pair it's the lowest over the configurations that are lowest in r²SCAN, ωB97M-V or MP2. A run with an amplitude over 0.6 has broken down, and isn't counted, for the pair or for an atom. CCSD(T) also needs the same Hartree–Fock determinant in both bases. So under 100 eV it isn't given where a jump in the difference between their MP2 correlation energies suggests otherwise, as at about 0.2% of points. MP2 and CCSD(T) correlate all 32 electrons.", "formulas": "ZBL, Kr–C and Molière aren't calculations of this pair. They're the general screened Coulomb formulas that simulators of sputtering and implantation use, with the last two on Firsov's screening length, as in SDTrimSP's manual (Mutzke et al., report IPP 2019-02).", "numerical_checks": "A sample of 89 pairs was searched again, about twice as widely. Atoms with open d shells are the hardest to search, and there is one such atom in 39 of those pairs, and two in 14. Of the sample's 1845 distances, the second search was over 0.05 eV lower at 5 (at worst by 0.08 eV, for Mg–La at 2.2 Å, or 4% of its energy of 2.11 eV), and the first at 4 (at worst by 0.12 eV, for Br–Zr at 2 Å, or 7.1% of its energy of -1.67 eV). At 24 test geometries of 12 pairs, a much finer grid, exact integrals on the same density, and dropping fewer nearly dependent functions each moved r²SCAN's repulsion by at most 0.004 eV, and at most 0.7%.", "lab_check": "This sort of pair hasn't been checked against measurements, which we have only for pairs of noble gases. Pairs of noble gases missed our check against 26 curves of 14 pairs, which were fitted to the scattering of fast beams between 1954 and 1974, and mostly come from one review (Leonas, Sov. Phys. Usp. 15, 266 (1973)). At the middles of those curves, from 0.4 to 78 eV, r²SCAN's closest approach is off by a mean 5.4% (the mark was 5%, the signed mean is +3.7% and the worst 13%), CCSD(T)'s by 5.4% and the ZBL formula's by 9.7%. In its changes between pairs, of a mean 0.61 Å, r²SCAN is off by 21% (the mark was a third), with the right sign in 219 of the 222 over 0.1 Å.", "free_atoms_in_r²SCAN": {"P": {"spin": 3, "highest_filled_level_eV": -6.68}, "Cl": {"spin": 1, "highest_filled_level_eV": -8.44}}, "energies_eV": [{"distance_Å": 0.15, "r²SCAN": 9224.5, "LDA": 9208.3, "PBE0": 9223.1, "ωB97M-V": 9227.1, "Hartree–Fock": 9237.7, "MP2": 9227.1, "CCSD(T)": 9228.5, "ZBL": 8829.9, "Kr–C": 9111.6, "Molière": 8733.5}, {"distance_Å": 0.2, "r²SCAN": 5321.8, "LDA": 5307.9, "PBE0": 5320.2, "ωB97M-V": 5323.7, "Hartree–Fock": 5332.4, "MP2": 5322.4, "CCSD(T)": 5323.9, "ZBL": 5120.4, "Kr–C": 5347.8, "Molière": 5152.6}, {"distance_Å": 0.25, "r²SCAN": 3346.2, "LDA": 3333.7, "PBE0": 3344.6, "ωB97M-V": 3347.4, "Hartree–Fock": 3355.1, "MP2": 3346.0, "CCSD(T)": 3347.4, "ZBL": 3222.2, "Kr–C": 3420.4, "Molière": 3334.5}, {"distance_Å": 0.3, "r²SCAN": 2272.1, "LDA": 2260.3, "PBE0": 2270.4, "ωB97M-V": 2272.8, "Hartree–Fock": 2280.5, "MP2": 2271.9, "CCSD(T)": 2273.2, "ZBL": 2141.7, "Kr–C": 2312.9, "Molière": 2298.8}, {"distance_Å": 0.35, "r²SCAN": 1651.8, "LDA": 1640.7, "PBE0": 1650.2, "ωB97M-V": 1652.1, "Hartree–Fock": 1660.5, "MP2": 1652.0, "CCSD(T)": 1653.1, "ZBL": 1481.9, "Kr–C": 1626.4, "Molière": 1658.7}, {"distance_Å": 0.4, "r²SCAN": 1202.1, "LDA": 1193.7, "PBE0": 1201.1, "ωB97M-V": 1202.4, "Hartree–Fock": 1209.3, "MP2": 1202.6, "CCSD(T)": 1203.4, "ZBL": 1058.2, "Kr–C": 1177.6, "Molière": 1237.6}, {"distance_Å": 0.45, "r²SCAN": 871.2, "LDA": 864.3, "PBE0": 870.4, "ωB97M-V": 871.3, "Hartree–Fock": 876.7, "MP2": 871.1, "CCSD(T)": 871.7, "ZBL": 775.0, "Kr–C": 872.4, "Molière": 947.0}, {"distance_Å": 0.5, "r²SCAN": 645.8, "LDA": 640.1, "PBE0": 645.3, "ωB97M-V": 646.0, "Hartree–Fock": 650.5, "MP2": 645.6, "CCSD(T)": 646.1, "ZBL": 579.6, "Kr–C": 658.6, "Molière": 738.6}, {"distance_Å": 0.6, "r²SCAN": 380.8, "LDA": 376.4, "PBE0": 380.6, "ωB97M-V": 380.9, "Hartree–Fock": 384.8, "MP2": 380.7, "CCSD(T)": 380.9, "ZBL": 340.9, "Kr–C": 392.7, "Molière": 468.1}, {"distance_Å": 0.7, "r²SCAN": 242.8, "LDA": 239.0, "PBE0": 242.5, "ωB97M-V": 242.8, "Hartree–Fock": 246.4, "MP2": 242.8, "CCSD(T)": 242.9, "ZBL": 211.1, "Kr–C": 245.6, "Molière": 308.0}, {"distance_Å": 0.8, "r²SCAN": 163.4, "LDA": 160.5, "PBE0": 163.3, "ωB97M-V": 163.7, "Hartree–Fock": 166.8, "MP2": 163.9, "CCSD(T)": 163.9, "ZBL": 135.8, "Kr–C": 159.5, "Molière": 207.8}, {"distance_Å": 0.9, "r²SCAN": 110.6, "LDA": 108.0, "PBE0": 110.4, "ωB97M-V": 110.8, "Hartree–Fock": 114.0, "MP2": 110.8, "CCSD(T)": 111.1, "ZBL": 89.94, "Kr–C": 106.6, "Molière": 142.8}, {"distance_Å": 1.0, "r²SCAN": 72.65, "LDA": 70.39, "PBE0": 72.49, "ωB97M-V": 72.76, "Hartree–Fock": 75.76, "MP2": 72.81, "CCSD(T)": 73.07, "ZBL": 61.0, "Kr–C": 72.96, "Molière": 99.37}, {"distance_Å": 1.1, "r²SCAN": 45.57, "LDA": 43.61, "PBE0": 45.43, "ωB97M-V": 45.66, "Hartree–Fock": 48.39, "MP2": 45.68, "CCSD(T)": 45.96, "ZBL": 42.2, "Kr–C": 50.88, "Molière": 69.9}, {"distance_Å": 1.2, "r²SCAN": 27.19, "LDA": 25.52, "PBE0": 27.11, "ωB97M-V": 27.27, "Hartree–Fock": 29.74, "MP2": 27.32, "CCSD(T)": 27.6, "ZBL": 29.68, "Kr–C": 36.03, "Molière": 49.59}, {"distance_Å": 1.3, "r²SCAN": 15.18, "LDA": 13.76, "PBE0": 15.14, "ωB97M-V": 15.27, "Hartree–Fock": 17.5, "MP2": 15.36, "CCSD(T)": 15.61, "ZBL": 21.19, "Kr–C": 25.82, "Molière": 35.43}, {"distance_Å": 1.4, "r²SCAN": 7.507, "LDA": 6.277, "PBE0": 7.504, "ωB97M-V": 7.597, "Hartree–Fock": 9.658, "MP2": 7.727, "CCSD(T)": 7.962, "ZBL": 15.33, "Kr–C": 18.69, "Molière": 25.47}, {"distance_Å": 1.5, "r²SCAN": 2.7, "LDA": 1.608, "PBE0": 2.716, "ωB97M-V": 2.786, "Hartree–Fock": 4.71, "MP2": 2.951, "CCSD(T)": 3.162, "ZBL": 11.22, "Kr–C": 13.64, "Molière": 18.4}, {"distance_Å": 1.6, "r²SCAN": -0.245, "LDA": -1.238, "PBE0": -0.218, "ωB97M-V": -0.164, "Hartree–Fock": 1.653, "MP2": 0.032, "CCSD(T)": 0.217, "ZBL": 8.314, "Kr–C": 10.02, "Molière": 13.35}, {"distance_Å": 1.8, "r²SCAN": -2.953, "LDA": -3.825, "PBE0": -2.912, "ωB97M-V": -2.885, "Hartree–Fock": -1.209, "MP2": -2.632, "CCSD(T)": -2.498, "ZBL": 4.705, "Kr–C": 5.497, "Molière": 7.113}], "closest_approach": {"about": "The turning point of a head-on collision with that energy in the centre-of-mass frame, by interpolating each method's energies.", "values": [{"energy_eV": 1, "distance_Å": {"r²SCAN": 1.551, "LDA": 1.517, "PBE0": 1.552, "ωB97M-V": 1.554, "Hartree–Fock": 1.63, "MP2": 1.56, "CCSD(T)": 1.567, "ZBL": 2.417, "Kr–C": 2.394, "Molière": 2.446}, "formulas'_errors_in_%_of_r²SCAN's_distance": {"ZBL": 55.9, "Kr–C": 54.4, "Molière": 57.7}, "of_the_methods_but_Hartree–Fock": {"spread_in_%_of_r²SCAN's_distance": 3.2, "against_ZBL": "all stop the atoms closer together"}}, {"energy_eV": 3, "distance_Å": {"r²SCAN": 1.492, "LDA": 1.465, "PBE0": 1.492, "ωB97M-V": 1.494, "Hartree–Fock": 1.55, "MP2": 1.499, "CCSD(T)": 1.504, "ZBL": 1.968, "Kr–C": 2.007, "Molière": 2.081}, "formulas'_errors_in_%_of_r²SCAN's_distance": {"ZBL": 31.9, "Kr–C": 34.5, "Molière": 39.4}, "of_the_methods_but_Hartree–Fock": {"spread_in_%_of_r²SCAN's_distance": 2.7, "against_ZBL": "all stop the atoms closer together"}}, {"energy_eV": 10, "distance_Å": {"r²SCAN": 1.362, "LDA": 1.344, "PBE0": 1.362, "ωB97M-V": 1.363, "Hartree–Fock": 1.395, "MP2": 1.365, "CCSD(T)": 1.369, "ZBL": 1.538, "Kr–C": 1.601, "Molière": 1.691}, "formulas'_errors_in_%_of_r²SCAN's_distance": {"ZBL": 12.9, "Kr–C": 17.5, "Molière": 24.2}, "of_the_methods_but_Hartree–Fock": {"spread_in_%_of_r²SCAN's_distance": 1.8, "against_ZBL": "all stop the atoms closer together"}}, {"energy_eV": 30, "distance_Å": {"r²SCAN": 1.182, "LDA": 1.171, "PBE0": 1.181, "ωB97M-V": 1.182, "Hartree–Fock": 1.198, "MP2": 1.183, "CCSD(T)": 1.184, "ZBL": 1.197, "Kr–C": 1.255, "Molière": 1.35}, "formulas'_errors_in_%_of_r²SCAN's_distance": {"ZBL": 1.3, "Kr–C": 6.2, "Molière": 14.3}, "of_the_methods_but_Hartree–Fock": {"spread_in_%_of_r²SCAN's_distance": 1.1, "against_ZBL": "all stop the atoms closer together"}}, {"energy_eV": 100, "distance_Å": {"r²SCAN": 0.925, "LDA": 0.919, "PBE0": 0.924, "ωB97M-V": 0.925, "Hartree–Fock": 0.933, "MP2": 0.925, "CCSD(T)": 0.926, "ZBL": 0.874, "Kr–C": 0.916, "Molière": 0.998}, "formulas'_errors_in_%_of_r²SCAN's_distance": {"ZBL": -5.5, "Kr–C": -0.9, "Molière": 7.9}, "of_the_methods_but_Hartree–Fock": {"spread_in_%_of_r²SCAN's_distance": 0.8, "against_ZBL": "all stop the atoms farther apart"}}, {"energy_eV": 300, "distance_Å": {"r²SCAN": 0.651, "LDA": 0.648, "PBE0": 0.651, "ωB97M-V": 0.651, "Hartree–Fock": 0.654, "MP2": 0.651, "CCSD(T)": 0.651, "ZBL": 0.626, "Kr–C": 0.656, "Molière": 0.707}, "formulas'_errors_in_%_of_r²SCAN's_distance": {"ZBL": -3.9, "Kr–C": 0.8, "Molière": 8.5}, "of_the_methods_but_Hartree–Fock": {"spread_in_%_of_r²SCAN's_distance": 0.5, "against_ZBL": "all stop the atoms farther apart"}}, {"energy_eV": 1000, "distance_Å": {"r²SCAN": 0.4284, "LDA": 0.4272, "PBE0": 0.4282, "ωB97M-V": 0.4284, "Hartree–Fock": 0.4293, "MP2": 0.4284, "CCSD(T)": 0.4285, "ZBL": 0.4088, "Kr–C": 0.4268, "Molière": 0.4395}, "formulas'_errors_in_%_of_r²SCAN's_distance": {"ZBL": -4.6, "Kr–C": -0.4, "Molière": 2.6}, "of_the_methods_but_Hartree–Fock": {"spread_in_%_of_r²SCAN's_distance": 0.3, "against_ZBL": "all stop the atoms farther apart"}}, {"energy_eV": 3000, "distance_Å": {"r²SCAN": 0.2632, "LDA": 0.2627, "PBE0": 0.2632, "ωB97M-V": 0.2633, "Hartree–Fock": 0.2636, "MP2": 0.2632, "CCSD(T)": 0.2633, "ZBL": 0.2583, "Kr–C": 0.2661, "Molière": 0.2635}, "formulas'_errors_in_%_of_r²SCAN's_distance": {"ZBL": -1.9, "Kr–C": 1.1, "Molière": 0.1}, "of_the_methods_but_Hartree–Fock": {"spread_in_%_of_r²SCAN's_distance": 0.2, "against_ZBL": "all stop the atoms farther apart"}}]}, "momentum_transfer_cross_section": {"about": "The classical scattering integral of 1 − cos θ over the impact area, at that energy in the centre-of-mass frame, by our own quadrature. A calculated curve counts only where it's positive, so the pair's attraction is left out. The nuclear stopping is the energy that the moving atom loses to one at rest, integrated over the impact area, and so is that area times half its loss in a head-on collision. It's for the elements' mean masses, and leaves out electronic stopping.", "values": [{"energy_eV": 100, "area_Å²": {"r²SCAN": 3.23, "LDA": 3.19, "PBE0": 3.23, "ωB97M-V": 3.23, "Hartree–Fock": 3.29, "MP2": 3.23, "CCSD(T)": 3.24, "ZBL": 2.94, "Kr–C": 3.24, "Molière": 3.82}, "formulas'_errors_in_%_of_r²SCAN's_area": {"ZBL": -9.2, "Kr–C": 0.2, "Molière": 18.3}, "nuclear_stopping": {"P on Cl": {"energy_in_the_laboratory_eV": 187, "eV_Å²": {"r²SCAN": 301.0, "ZBL": 274.0}}, "Cl on P": {"energy_in_the_laboratory_eV": 214, "eV_Å²": {"r²SCAN": 345.0, "ZBL": 313.0}}}}, {"energy_eV": 300, "area_Å²": {"r²SCAN": 1.77, "LDA": 1.75, "PBE0": 1.77, "ωB97M-V": 1.77, "Hartree–Fock": 1.79, "MP2": 1.77, "CCSD(T)": 1.77, "ZBL": 1.57, "Kr–C": 1.73, "Molière": 2.04}, "formulas'_errors_in_%_of_r²SCAN's_area": {"ZBL": -11.2, "Kr–C": -2.2, "Molière": 15.3}, "nuclear_stopping": {"P on Cl": {"energy_in_the_laboratory_eV": 562, "eV_Å²": {"r²SCAN": 494.0, "ZBL": 439.0}}, "Cl on P": {"energy_in_the_laboratory_eV": 643, "eV_Å²": {"r²SCAN": 566.0, "ZBL": 502.0}}}}, {"energy_eV": 1000, "area_Å²": {"r²SCAN": 0.772, "LDA": 0.767, "PBE0": 0.772, "ωB97M-V": 0.772, "Hartree–Fock": 0.776, "MP2": 0.772, "CCSD(T)": 0.772, "ZBL": 0.707, "Kr–C": 0.775, "Molière": 0.861}, "formulas'_errors_in_%_of_r²SCAN's_area": {"ZBL": -8.5, "Kr–C": 0.4, "Molière": 11.5}, "nuclear_stopping": {"P on Cl": {"energy_in_the_laboratory_eV": 1874, "eV_Å²": {"r²SCAN": 720.0, "ZBL": 659.0}}, "Cl on P": {"energy_in_the_laboratory_eV": 2145, "eV_Å²": {"r²SCAN": 824.0, "ZBL": 754.0}}}}, {"energy_eV": 3000, "area_Å²": {"r²SCAN": 0.326, "LDA": 0.324, "PBE0": 0.326, "ωB97M-V": 0.326, "Hartree–Fock": 0.327, "MP2": 0.326, "CCSD(T)": 0.326, "ZBL": 0.303, "Kr–C": 0.326, "Molière": 0.333}, "formulas'_errors_in_%_of_r²SCAN's_area": {"ZBL": -7.1, "Kr–C": 0.0, "Molière": 2.2}, "nuclear_stopping": {"P on Cl": {"energy_in_the_laboratory_eV": 5621, "eV_Å²": {"r²SCAN": 913.0, "ZBL": 847.0}}, "Cl on P": {"energy_in_the_laboratory_eV": 6434, "eV_Å²": {"r²SCAN": 1040.0, "ZBL": 970.0}}}}]}, "electronic_states": {"about": "In r²SCAN. The screening is the energy as a share of the bare nuclei's repulsion. The spin is the excess of electrons with one spin over those with the other, or 2S. Where S² is well over S(S + 1), the determinant mixes several spin states, and its spin needn't be the true ground state's. Other methods' spins are given where their lowest configuration's differs. A dipole is positive if the second atom's end is. The next configuration's energy is over the lowest's, and is given only where one that was run lies within 1 eV. It has to differ in its numbers of σ, π, δ or φ electrons, or of doubly filled orbitals.", "values": [{"distance_Å": 0.15, "screening": 0.377, "electrons": "16 σ, 12 π, 4 δ", "spin": 0, "S²": 0.0, "highest_filled_level_eV": -3.66, "dipole_D": -1.31, "spin_in_other_methods": {"Hartree–Fock": 2}, "next_configuration_eV": 0.19, "starts_tried": 10}, {"distance_Å": 0.2, "screening": 0.29, "electrons": "16 σ, 12 π, 4 δ", "spin": 0, "S²": 0.0, "highest_filled_level_eV": -2.38, "dipole_D": -0.78, "starts_tried": 8}, {"distance_Å": 0.25, "screening": 0.228, "electrons": "16 σ, 12 π, 4 δ", "spin": 0, "S²": 0.0, "highest_filled_level_eV": -6.11, "dipole_D": 0.32, "starts_tried": 6}, {"distance_Å": 0.3, "screening": 0.186, "electrons": "16 σ, 12 π, 4 δ", "spin": 0, "S²": 0.0, "highest_filled_level_eV": -8.61, "dipole_D": 0.46, "starts_tried": 7}, {"distance_Å": 0.35, "screening": 0.157, "electrons": "16 σ, 12 π, 4 δ", "spin": 0, "S²": 0.0, "highest_filled_level_eV": -9.36, "dipole_D": 0.12, "starts_tried": 7}, {"distance_Å": 0.4, "screening": 0.131, "electrons": "18 σ, 12 π, 2 δ", "spin": 0, "S²": 1.0, "highest_filled_level_eV": -6.97, "dipole_D": 0.55, "spin_in_other_methods": {"LDA": 2, "PBE0": 2, "ωB97M-V": 2, "Hartree–Fock": 2, "MP2": 2, "CCSD(T)": 2}, "next_configuration_eV": 0.31, "starts_tried": 13}, {"distance_Å": 0.45, "screening": 0.107, "electrons": "18 σ, 12 π, 2 δ", "spin": 0, "S²": 1.0, "highest_filled_level_eV": -6.94, "dipole_D": 0.49, "spin_in_other_methods": {"LDA": 2, "PBE0": 2, "ωB97M-V": 2, "Hartree–Fock": 2, "MP2": 2, "CCSD(T)": 2}, "starts_tried": 13}, {"distance_Å": 0.5, "screening": 0.0879, "electrons": "18 σ, 12 π, 2 δ", "spin": 0, "S²": 1.0, "highest_filled_level_eV": -6.69, "dipole_D": 0.5, "spin_in_other_methods": {"LDA": 2, "PBE0": 2, "ωB97M-V": 2, "Hartree–Fock": 2, "MP2": 2, "CCSD(T)": 2}, "next_configuration_eV": 0.98, "starts_tried": 12}, {"distance_Å": 0.6, "screening": 0.0622, "electrons": "18 σ, 12 π, 2 δ", "spin": 0, "S²": 1.0, "highest_filled_level_eV": -4.99, "dipole_D": 0.66, "spin_in_other_methods": {"LDA": 2, "PBE0": 2, "ωB97M-V": 2, "Hartree–Fock": 2, "MP2": 2, "CCSD(T)": 2}, "next_configuration_eV": 0.84, "starts_tried": 14}, {"distance_Å": 0.7, "screening": 0.0463, "electrons": "18 σ, 12 π, 2 δ", "spin": 0, "S²": 1.0, "highest_filled_level_eV": -3.23, "dipole_D": 0.91, "spin_in_other_methods": {"LDA": 2, "PBE0": 2, "ωB97M-V": 2, "Hartree–Fock": 2, "MP2": 2, "CCSD(T)": 2}, "next_configuration_eV": 0.71, "starts_tried": 16}, {"distance_Å": 0.8, "screening": 0.0356, "electrons": "18 σ, 13 π, 1 δ", "spin": 2, "S²": 2.03, "highest_filled_level_eV": -2.81, "dipole_D": 2.36, "next_configuration_eV": 0.64, "starts_tried": 20}, {"distance_Å": 0.9, "screening": 0.0271, "electrons": "18 σ, 14 π", "spin": 2, "S²": 2.01, "highest_filled_level_eV": -3.22, "dipole_D": 2.5, "starts_tried": 17}, {"distance_Å": 1.0, "screening": 0.0198, "electrons": "18 σ, 14 π", "spin": 2, "S²": 2.01, "highest_filled_level_eV": -3.29, "dipole_D": 2.41, "starts_tried": 15}, {"distance_Å": 1.1, "screening": 0.0137, "electrons": "18 σ, 14 π", "spin": 2, "S²": 2.01, "highest_filled_level_eV": -3.43, "dipole_D": 2.39, "starts_tried": 11}, {"distance_Å": 1.2, "screening": 0.00888, "electrons": "18 σ, 14 π", "spin": 2, "S²": 2.01, "highest_filled_level_eV": -3.66, "dipole_D": 2.34, "starts_tried": 10}, {"distance_Å": 1.3, "screening": 0.00537, "electrons": "18 σ, 14 π", "spin": 2, "S²": 2.01, "highest_filled_level_eV": -3.93, "dipole_D": 2.23, "starts_tried": 10}, {"distance_Å": 1.4, "screening": 0.00286, "electrons": "18 σ, 14 π", "spin": 2, "S²": 2.01, "highest_filled_level_eV": -4.23, "dipole_D": 2.05, "starts_tried": 8}, {"distance_Å": 1.5, "screening": 0.0011, "electrons": "18 σ, 14 π", "spin": 2, "S²": 2.01, "highest_filled_level_eV": -4.54, "dipole_D": 1.79, "starts_tried": 8}, {"distance_Å": 1.6, "screening": -0.000107, "electrons": "18 σ, 14 π", "spin": 2, "S²": 2.01, "highest_filled_level_eV": -4.85, "dipole_D": 1.46, "starts_tried": 8}, {"distance_Å": 1.8, "screening": -0.00145, "electrons": "18 σ, 14 π", "spin": 2, "S²": 2.01, "highest_filled_level_eV": -5.44, "dipole_D": 0.64, "starts_tried": 8}]}, "convergence_with_the_basis": [{"distance_Å": 0.25, "r²SCAN_eV": {"double_zeta": 3378.4, "triple_zeta": 3346.2, "quadruple_zeta": 3344.2}, "triple_over_quadruple_in_%": 0.1}, {"distance_Å": 0.7, "r²SCAN_eV": {"double_zeta": 245.5, "triple_zeta": 242.8, "quadruple_zeta": 242.6}, "triple_over_quadruple_in_%": 0.1}, {"distance_Å": 1.2, "r²SCAN_eV": {"double_zeta": 27.65, "triple_zeta": 27.19, "quadruple_zeta": 27.15}, "triple_over_quadruple_in_%": 0.1}, {"distance_Å": 1.5, "r²SCAN_eV": {"double_zeta": 2.927, "triple_zeta": 2.7, "quadruple_zeta": 2.679}, "triple_over_quadruple_in_%": 0.8}], "against_VASP": {"about": "How close VASP's PAW files can come. These are other runs than those above: r²SCAN without spin and with Fermi smearing of 0.3 eV, for the pair and its atoms, so that both codes treat spin and occupations alike. The values are free energies. VASP had its PBE-made files, a cubic box of 11 Å and the stated cutoff. Its error is against PySCF with all electrons, and includes those of its frozen cores, its overlapping spheres, its cutoff and its box, and that of PySCF's basis. The box's reached 3.5% in tests with Cs, at 3 eV. VASP's error is given as a percentage only where the all-electron repulsion is over 3 eV. A null is a run that didn't converge or finish, as VASP's may not where its spheres overlap far.", "values": [{"distance_Å": 0.7, "all_electrons_eV": 241.9, "VASP_eV": {"P and Cl at 400 eV": 255.6, "P_h and Cl_h at 900 eV": 227.3}, "error_in_%": {"P and Cl at 400 eV": 5.7, "P_h and Cl_h at 900 eV": -6.0}}, {"distance_Å": 0.8, "all_electrons_eV": 162.3, "VASP_eV": {"P and Cl at 400 eV": 182.0, "P_h and Cl_h at 900 eV": 162.5}, "error_in_%": {"P and Cl at 400 eV": 12.2, "P_h and Cl_h at 900 eV": 0.1}}, {"distance_Å": 0.9, "all_electrons_eV": 109.8, "VASP_eV": {"P and Cl at 400 eV": 123.2, "P_h and Cl_h at 900 eV": 112.1}, "error_in_%": {"P and Cl at 400 eV": 12.2, "P_h and Cl_h at 900 eV": 2.2}}, {"distance_Å": 1.0, "all_electrons_eV": 71.82, "VASP_eV": {"P and Cl at 400 eV": 77.76, "P_h and Cl_h at 900 eV": 72.26}, "error_in_%": {"P and Cl at 400 eV": 8.3, "P_h and Cl_h at 900 eV": 0.6}}, {"distance_Å": 1.1, "all_electrons_eV": 44.73, "VASP_eV": {"P and Cl at 400 eV": 46.4, "P_h and Cl_h at 900 eV": 44.25}, "error_in_%": {"P and Cl at 400 eV": 3.7, "P_h and Cl_h at 900 eV": -1.1}}, {"distance_Å": 1.2, "all_electrons_eV": 26.34, "VASP_eV": {"P and Cl at 400 eV": 26.3, "P_h and Cl_h at 900 eV": 25.85}, "error_in_%": {"P and Cl at 400 eV": -0.2, "P_h and Cl_h at 900 eV": -1.9}}, {"distance_Å": 1.3, "all_electrons_eV": 14.34, "VASP_eV": {"P and Cl at 400 eV": 13.85, "P_h and Cl_h at 900 eV": 14.02}, "error_in_%": {"P and Cl at 400 eV": -3.4, "P_h and Cl_h at 900 eV": -2.2}}, {"distance_Å": 1.4, "all_electrons_eV": 6.68, "VASP_eV": {"P and Cl at 400 eV": 6.226, "P_h and Cl_h at 900 eV": 6.488}, "error_in_%": {"P and Cl at 400 eV": -6.8, "P_h and Cl_h at 900 eV": -2.9}}, {"distance_Å": 1.5, "all_electrons_eV": 1.893, "VASP_eV": {"P and Cl at 400 eV": 1.572, "P_h and Cl_h at 900 eV": 1.771}}, {"distance_Å": 1.6, "all_electrons_eV": -1.027, "VASP_eV": {"P and Cl at 400 eV": -1.238, "P_h and Cl_h at 900 eV": -1.112}}, {"distance_Å": 1.8, "all_electrons_eV": -3.677, "VASP_eV": {"P and Cl at 400 eV": -3.769, "P_h and Cl_h at 900 eV": -3.725}}, {"distance_Å": 2.0, "all_electrons_eV": -4.235, "VASP_eV": {"P and Cl at 400 eV": -4.273, "P_h and Cl_h at 900 eV": -4.264}}]}, "run_times": ["a free atom's levels in PySCF, in r²SCAN and then Hartree–Fock, to choose its frozen core, 2 runs (1 atoms): 2 to 3 s each on 16 vCPUs (AMD EPYC).", "all-electron runs of a free atom in PySCF: a search of its configurations in r²SCAN, and then LDA, PBE0, ωB97M-V, Hartree–Fock, MP2 and CCSD(T), 2 runs (1 atoms): 8 to 9 s each on 16 vCPUs (AMD EPYC).", "all-electron runs of the pair at each distance in PySCF: a search of its configurations in r²SCAN, and then LDA, PBE0, ωB97M-V, Hartree–Fock, MP2 and CCSD(T) (2 atoms): 1,895 s on 16 vCPUs (AMD EPYC).", "a search of the pair's configurations, in all-electron Hartree–Fock in PySCF (2 atoms): 57 s on 16 vCPUs (Intel Xeon).", "all-electron r²SCAN single points without spin in PySCF, of the pair and its atoms (2 atoms): 27 s on 16 vCPUs (AMD EPYC)."]}